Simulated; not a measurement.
{"material": "Zr₂Ni on AlGaSb₂(001)", "family": "metallic compounds on III–V and II–VI semiconductors", "design": {"semiconductor": "AlGaSb2", "face": "(001)", "contact": "Zr2Ni"}, "name": "Zr₂Ni on AlGaSb₂(001)", "semiconductor": "AlGaSb2", "semiconductor_face": "(001)", "contact": "Zr2Ni", "contact_structure": "relaxed from COD 1539772", "contact_space_group": "I4/mcm", "spin": "none, so any magnetic order is left out", "terminating_element": null, "segregated_element": null, "method": "Periodic cells of alternating semiconductor and contact, each with two interfaces and its own orientation of the contact, which takes the strain. The learned potential PET-MAD chose each cell's endings and arrangement. Our DFT code then relaxed all but the semiconductor's middle in r²SCAN (PAW, 480 eV). A barrier joins r²SCAN's Fermi level to the bulk's HSE06 band edges through the electrostatic potential in that middle, with spin–orbit coupling in the valence edge. It and the interface energy are means of the cell's two interfaces. The interface energy is against the bulk semiconductor and the strained contact, whose strain energy is the learned potential's, at the chemical potentials given, which are in the middle of any range that is left free, and against the pure element for any added atoms. That with no reservoir has each cell at the potentials that favour it least, of those that the two crystals allow with the difference between the two mixed elements held as given. A relaxation has settled once its forces are under 0.12 eV/Å and the next step promises under 0.03 eV, or once they are under 0.35 eV/Å and two steps have gained under 0.03 eV.", "check_against_measurements": {"summary": "This method failed its comparison with measurements on such contacts. Against 47 published barriers of cleanly laid contacts on III–V crystals, nearly all pure metals and two on an antimony-covered face, it was 0.30 eV off (root mean square), and 0.19 eV too low on average. The difference between two contacts on one crystal was 0.22 eV off, which is worse than the 0.17 eV of predicting none, though the difference between two semiconductors under one metal did beat that. These compounds, the ordered alloys and interface energies are unchecked. So these values are this method's, and aren't known to be a real contact's.", "properties": {}}, "notes": ["every interface is clean and at 0 K; the search lets the outer 3 to 4 Å of each crystal mix, which for a reactive metal can take up most or all of the contact, as that may be only 11 Å thick", "the search is short and can miss the lowest arrangement, and the barriers have no image lowering or band bending", "the k-mesh is shifted to leave out the zone's centre, so states at a band's very edge aren't sampled; a negative barrier means that the Fermi level lies in the band, and its size is rough", "VASP supplied the band edges' small steps from the k-mesh to the true extrema, and the spin–orbit shift", "the two mixed elements' chemical potentials differ as the energies of formation of AlSb and GaSb do, or as nearly as the contact allows", "AlGaSb₂ is an ordered crystal, which stands for the alloy with equal parts", "a parent compound's calculated gap is 0.2 to 0.4 eV too narrow, so this crystal's is probably narrower than the real alloy's"], "caution": "Some of these results are doubtful; see the notes after them.", "electron_barrier_eV": 0.42, "hole_barrier_eV": 0.43, "hse06_band_gap_eV": 0.85, "interface_energy_J_per_m2": -0.01, "interface_energy_with_no_reservoir_J_per_m2": 0.16, "values_are": "means over the cells", "cells_without_a_result": 0, "barrier_standard_error_eV": 0.07, "barrier_standard_error_is": "from the 0.14 eV by which such a contact's cells usually scatter", "chemical_potentials_against_the_elements_eV": {"Al": -0.3, "Ga": -0.23, "Sb": -0.23, "Zr": -0.23, "Ni": -0.47}, "cells": [{"contact_face": "(110)", "contact_strains_percent": [-0.3, -4.8], "area_angstrom2": 114.0, "formula": "Al24Ga24Ni31Sb55Zr63", "electron_barrier_eV": 0.43, "hole_barrier_eV": 0.42, "interface_energy_J_per_m2": -0.06, "rough_electron_barriers_at_the_semiconductors_upper_and_lower_faces_from_the_field_in_its_middle_eV": [0.58, 0.28], "k_mesh": [4, 2, 1], "largest_force_eV_per_angstrom": 0.064, "relaxation_settled": true, "thickest_mixed_layer_angstrom": 2.6, "contact_atoms": 94, "contact_atoms_over_3.6_angstrom_from_the_semiconductors": 50, "structure_from_the_learned_potential": {"lattice_angstrom": [[-8.716, 0.0, 0.0], [-4.358, -13.075, 0.0], [-0.298, 1.491, 40.365]], "species": ["Zr", "Zr", "Zr", "Zr", "Zr", "Ni", "Ni", "Ni", "Ni", "Ni", "Ni", "Ni", "Ni", "Ni", "Ni", "Zr", "Zr", "Zr", "Zr", "Zr", "Al", "Sb", "Sb", "Zr", "Zr", "Zr", "Zr", "Zr", "Zr", "Zr", "Sb", "Sb", "Sb", "Sb", "Al", "Zr", "Al", "Al", "Al", "Al", "Sb", "Sb", "Sb", "Sb", "Sb", "Sb", "Ga", "Ga", "Ga", "Ga", "Ga", "Ga", "Sb", "Sb", "Sb", "Sb", "Sb", "Sb", "Al", "Al", "Al", "Al", "Al", "Al", "Sb", "Sb", "Sb", "Sb", "Sb", "Sb", "Ga", "Ga", "Ga", "Ga", "Ga", "Ga", "Sb", "Sb", "Sb", "Sb", "Sb", "Sb", "Al", "Al", "Al", "Al", "Al", "Al", "Sb", "Sb", "Sb", "Sb", "Sb", "Sb", "Ga", "Ga", "Ga", "Ga", "Ga", "Ga", "Sb", "Sb", "Sb", "Sb", "Sb", "Sb", "Al", "Al", "Al", "Al", "Al", "Al", "Sb", "Sb", "Sb", "Sb", "Sb", "Sb", "Ga", "Ga", "Ga", "Ga", "Sb", "Sb", "Ga", "Sb", "Ni", "Zr", "Zr", "Zr", "Zr", "Zr", "Sb", "Sb", "Sb", "Ga", "Sb", "Zr", "Zr", "Zr", "Zr", "Zr", "Ni", "Ni", "Ni", "Ni", "Ni", "Ni", "Ni", "Ni", "Ni", "Ni", "Zr", "Zr", "Zr", "Zr", "Zr", "Zr", "Zr", "Zr", "Zr", "Zr", "Zr", "Zr", "Zr", "Zr", "Zr", "Zr", "Zr", "Zr", "Zr", "Zr", "Ni", "Ni", "Ni", "Ni", "Ni", "Ni", "Ni", "Ni", "Ni", "Ni", "Zr", "Zr", "Zr", "Zr", "Zr", "Zr", "Zr", "Zr", "Zr", "Zr", "Zr", "Zr", "Zr", "Zr", "Zr"], "cartesian_positions_angstrom": [[-2.08, -3.048, -16.545], [-6.451, -0.451, -16.486], [-6.392, -10.968, -16.47], [-10.773, -8.42, -16.471], [-6.471, -5.673, -16.421], [-8.594, -9.78, -15.68], [-8.643, -6.974, -15.666], [-8.602, -12.218, -15.617], [-8.656, -1.823, -15.607], [-4.272, -1.86, -15.58], [-4.232, -12.185, -15.57], [-4.253, -7.024, -15.558], [-4.324, -4.338, -15.534], [-4.199, -9.641, -15.492], [-8.642, -4.373, -15.479], [-2.156, -5.61, -14.99], [-6.448, -8.381, -14.86], [-2.114, -0.491, -14.808], [-6.506, -3.06, -14.571], [-10.813, -10.971, -14.342], [-7.961, -0.497, -13.744], [-9.284, -8.517, -13.599], [-5.126, -0.417, -13.564], [-5.07, -5.707, -13.346], [-3.35, -8.212, -13.265], [-8.152, -5.897, -13.233], [-9.351, -2.976, -13.138], [-7.838, -11.023, -13.112], [-4.853, -10.966, -13.089], [-3.795, -2.703, -12.529], [-2.356, -5.248, -12.11], [-6.022, -8.409, -11.991], [-1.665, -0.338, -11.902], [-6.657, -3.818, -11.738], [-11.051, -10.118, -11.319], [-6.881, -1.052, -11.214], [-11.065, -7.396, -10.533], [-6.508, -6.291, -10.461], [-6.435, -10.832, -10.55], [-2.063, -2.49, -10.34], [-8.889, -10.87, -9.523], [-4.572, -2.107, -9.417], [-4.15, -10.929, -9.269], [-8.815, -6.609, -9.233], [-8.541, -2.21, -9.058], [-4.344, -6.505, -9.0], [-8.694, -8.796, -7.732], [-8.709, -4.441, -7.655], [-4.375, -8.767, -7.646], [-4.373, -4.222, -7.693], [-4.354, 0.039, -7.798], [-0.009, 0.001, -7.638], [-10.896, -8.716, -6.152], [-2.179, -4.358, -6.152], [-6.537, -8.716, -6.152], [-6.537, -4.358, -6.152], [-6.537, 0.0, -6.152], [-2.179, 0.0, -6.152], [-10.896, -10.896, -4.608], [-2.179, -6.537, -4.608], [-6.537, -10.896, -4.608], [-6.537, -6.537, -4.608], [-6.537, -2.179, -4.608], [-2.179, -2.179, -4.608], [-8.716, -10.896, -3.064], [-8.716, -6.537, -3.064], [-4.358, -10.896, -3.064], [-4.358, -6.537, -3.064], [-4.358, -2.179, -3.064], [-8.716, -2.179, -3.064], [-8.716, -8.716, -1.532], [-8.716, -4.358, -1.532], [-4.358, -8.716, -1.532], [-4.358, -4.358, -1.532], [-4.358, 0.0, -1.532], [0.0, 0.0, -1.532], [-10.896, -8.716, 0.0], [-2.179, -4.358, 0.0], [-6.537, -8.716, 0.0], [-6.537, -4.358, 0.0], [-6.537, 0.0, 0.0], [-2.179, 0.0, 0.0], [-10.896, -10.896, 1.544], [-2.179, -6.537, 1.544], [-6.537, -10.896, 1.544], [-6.537, -6.537, 1.544], [-6.537, -2.179, 1.544], [-2.179, -2.179, 1.544], [-8.716, -10.896, 3.088], [-8.716, -6.537, 3.088], [-4.358, -10.896, 3.088], [-4.358, -6.537, 3.088], [-4.358, -2.179, 3.088], [-8.716, -2.179, 3.088], [-8.716, -8.716, 4.62], [-8.716, -4.358, 4.62], [-4.358, -8.716, 4.62], [-4.358, -4.358, 4.62], [-4.358, 0.0, 4.62], [0.0, 0.0, 4.62], [-10.896, -8.716, 6.152], [-2.179, -4.358, 6.152], [-6.537, -8.716, 6.152], [-6.537, -4.358, 6.152], [-6.537, 0.0, 6.152], [-2.179, 0.0, 6.152], [-10.931, -10.898, 7.692], [-2.175, -6.558, 7.714], [-6.6, -10.896, 7.645], [-6.662, -6.521, 7.72], [-6.384, -2.202, 7.717], [-2.135, -2.158, 7.704], [-8.734, -10.559, 9.16], [-8.622, -1.956, 9.166], [-4.431, -11.107, 9.208], [-4.396, -6.202, 9.224], [-8.807, -6.689, 9.402], [-4.172, -2.494, 9.475], [-4.558, -8.683, 10.106], [-9.476, -4.225, 10.211], [-8.606, -12.866, 10.277], [-2.135, -0.896, 11.288], [-6.828, -9.092, 11.373], [-11.19, -12.805, 11.347], [-2.664, -5.658, 11.404], [-6.601, -4.268, 11.476], [-2.543, -3.191, 11.546], [-8.377, -1.937, 12.193], [-5.143, -11.774, 12.23], [-5.171, -6.697, 12.377], [-5.048, -1.772, 12.431], [-8.301, -6.766, 12.463], [-9.699, -9.321, 12.99], [-3.863, -9.3, 12.994], [-7.88, -12.218, 13.157], [-3.903, -4.227, 13.292], [-9.717, -4.285, 13.298], [-2.426, -6.809, 14.043], [-2.337, -1.719, 14.1], [-11.034, -12.042, 14.117], [-6.748, -9.434, 14.274], [-6.708, -4.222, 14.4], [-0.156, -0.275, 14.885], [-4.547, -10.807, 15.01], [-4.594, -0.38, 15.068], [-8.901, -8.086, 15.107], [-4.593, -8.072, 15.104], [-8.922, -10.749, 15.093], [-4.574, -5.582, 15.144], [-4.574, -2.862, 15.144], [-8.868, -2.813, 15.147], [-8.88, -5.634, 15.225], [-6.75, -1.541, 15.969], [-6.678, -12.119, 15.966], [-6.73, -6.858, 16.023], [-11.097, -9.413, 15.982], [-2.403, -4.245, 16.065], [-3.835, -1.6, 17.487], [-12.536, -12.044, 17.435], [-8.174, -9.477, 17.483], [-3.846, -6.848, 17.513], [-8.185, -4.204, 17.553], [-5.283, -4.212, 17.565], [-0.908, -1.596, 17.479], [-9.62, -12.056, 17.455], [-5.272, -9.474, 17.479], [-9.63, -6.853, 17.528], [-2.383, -4.22, 19.096], [-6.735, -1.573, 19.08], [-6.715, -12.078, 19.03], [-11.084, -9.463, 19.054], [-6.726, -6.841, 19.117], [-4.572, -2.901, 19.946], [-0.191, -0.289, 19.912], [-8.9, -10.769, 19.917], [-4.548, -8.153, 19.932], [-8.91, -5.528, 19.945], [-4.562, -5.527, 19.958], [-8.909, -2.897, 19.932], [-4.559, -0.288, 19.917], [-4.545, -10.759, 19.914], [-8.903, -8.158, 19.933], [-6.742, -4.198, 20.823], [-2.384, -1.598, 20.774], [-11.091, -12.055, 20.805], [-6.715, -9.475, 20.78], [-2.377, -6.858, 20.801], [-3.852, -4.21, 22.365], [-8.202, -1.588, 22.365], [-8.182, -12.084, 22.352], [-3.828, -9.455, 22.373], [-8.165, -6.853, 22.33], [-5.257, -6.843, 22.371], [-9.647, -4.222, 22.352], [-5.296, -1.579, 22.374], [-5.27, -12.06, 22.324], [-9.598, -9.483, 22.355]]}, "structure_relaxed_in_r2scan": {"lattice_angstrom": [[-8.716, 0.0, 0.0], [-4.358, -13.075, 0.0], [-0.294, 1.493, 40.341]], "species": ["Zr", "Zr", "Zr", "Zr", "Zr", "Ni", "Ni", "Ni", "Ni", "Ni", "Ni", "Ni", "Ni", "Ni", "Ni", "Zr", "Zr", "Zr", "Zr", "Zr", "Al", "Sb", "Sb", "Zr", "Zr", "Zr", "Zr", "Zr", "Zr", "Zr", "Sb", "Sb", "Sb", "Sb", "Al", "Zr", "Al", "Al", "Al", "Al", "Sb", "Sb", "Sb", "Sb", "Sb", "Sb", "Ga", "Ga", "Ga", "Ga", "Ga", "Ga", "Sb", "Sb", "Sb", "Sb", "Sb", "Sb", "Al", "Al", "Al", "Al", "Al", "Al", "Sb", "Sb", "Sb", "Sb", "Sb", "Sb", "Ga", "Ga", "Ga", "Ga", "Ga", "Ga", "Sb", "Sb", "Sb", "Sb", "Sb", "Sb", "Al", "Al", "Al", "Al", "Al", "Al", "Sb", "Sb", "Sb", "Sb", "Sb", "Sb", "Ga", "Ga", "Ga", "Ga", "Ga", "Ga", "Sb", "Sb", "Sb", "Sb", "Sb", "Sb", "Al", "Al", "Al", "Al", "Al", "Al", "Sb", "Sb", "Sb", "Sb", "Sb", "Sb", "Ga", "Ga", "Ga", "Ga", "Sb", "Sb", "Ga", "Sb", "Ni", "Zr", "Zr", "Zr", "Zr", "Zr", "Sb", "Sb", "Sb", "Ga", "Sb", "Zr", "Zr", "Zr", "Zr", "Zr", "Ni", "Ni", "Ni", "Ni", "Ni", "Ni", "Ni", "Ni", "Ni", "Ni", "Zr", "Zr", "Zr", "Zr", "Zr", "Zr", "Zr", "Zr", "Zr", "Zr", "Zr", "Zr", "Zr", "Zr", "Zr", "Zr", "Zr", "Zr", "Zr", "Zr", "Ni", "Ni", "Ni", "Ni", "Ni", "Ni", "Ni", "Ni", "Ni", "Ni", "Zr", "Zr", "Zr", "Zr", "Zr", "Zr", "Zr", "Zr", "Zr", "Zr", "Zr", "Zr", "Zr", "Zr", "Zr"], "cartesian_positions_angstrom": [[-2.099, -3.036, -16.561], [-6.44, -0.448, -16.508], [-6.398, -10.988, -16.501], [-10.788, -8.409, -16.523], [-6.466, -5.678, -16.456], [-8.605, -9.798, -15.697], [-8.648, -6.952, -15.725], [-8.58, -12.227, -15.649], [-8.634, -1.809, -15.662], [-4.256, -1.843, -15.597], [-4.234, -12.183, -15.608], [-4.254, -7.038, -15.575], [-4.291, -4.34, -15.554], [-4.192, -9.643, -15.504], [-8.656, -4.347, -15.51], [-2.134, -5.631, -15.004], [-6.449, -8.383, -14.942], [-2.094, -0.485, -14.792], [-6.471, -3.085, -14.598], [-10.799, -10.958, -14.343], [-7.922, -0.491, -13.805], [-9.326, -8.457, -13.699], [-5.127, -0.403, -13.582], [-5.082, -5.708, -13.421], [-3.379, -8.186, -13.28], [-8.147, -5.869, -13.316], [-9.348, -2.986, -13.226], [-7.823, -10.983, -13.161], [-4.887, -10.967, -13.144], [-3.802, -2.704, -12.53], [-2.359, -5.245, -12.12], [-6.066, -8.41, -12.053], [-1.553, -0.367, -11.9], [-6.709, -3.842, -11.758], [-11.036, -10.17, -11.349], [-6.982, -1.078, -11.227], [-11.023, -7.407, -10.534], [-6.511, -6.312, -10.482], [-6.439, -10.836, -10.568], [-2.056, -2.527, -10.36], [-8.89, -10.848, -9.499], [-4.584, -2.087, -9.44], [-4.161, -10.91, -9.274], [-8.803, -6.619, -9.185], [-8.577, -2.213, -9.013], [-4.329, -6.511, -9.011], [-8.689, -8.801, -7.703], [-8.712, -4.442, -7.628], [-4.376, -8.764, -7.635], [-4.371, -4.216, -7.701], [-4.356, 0.046, -7.797], [-0.007, 0.027, -7.632], [-10.896, -8.716, -6.152], [-2.179, -4.358, -6.152], [-6.537, -8.716, -6.152], [-6.537, -4.358, -6.152], [-6.537, 0.0, -6.152], [-2.179, 0.0, -6.152], [-10.896, -10.896, -4.608], [-2.179, -6.537, -4.608], [-6.537, -10.896, -4.608], [-6.537, -6.537, -4.608], [-6.537, -2.179, -4.608], [-2.179, -2.179, -4.608], [-8.716, -10.896, -3.064], [-8.716, -6.537, -3.064], [-4.358, -10.896, -3.064], [-4.358, -6.537, -3.064], [-4.358, -2.179, -3.064], [-8.716, -2.179, -3.064], [-8.716, -8.716, -1.532], [-8.716, -4.358, -1.532], [-4.358, -8.716, -1.532], [-4.358, -4.358, -1.532], [-4.358, 0.0, -1.532], [0.0, 0.0, -1.532], [-10.896, -8.716, 0.0], [-2.179, -4.358, 0.0], [-6.537, -8.716, 0.0], [-6.537, -4.358, 0.0], [-6.537, 0.0, 0.0], [-2.179, 0.0, 0.0], [-10.896, -10.896, 1.544], [-2.179, -6.537, 1.544], [-6.537, -10.896, 1.544], [-6.537, -6.537, 1.544], [-6.537, -2.179, 1.544], [-2.179, -2.179, 1.544], [-8.716, -10.896, 3.088], [-8.716, -6.537, 3.088], [-4.358, -10.896, 3.088], [-4.358, -6.537, 3.088], [-4.358, -2.179, 3.088], [-8.716, -2.179, 3.088], [-8.716, -8.716, 4.62], [-8.716, -4.358, 4.62], [-4.358, -8.716, 4.62], [-4.358, -4.358, 4.62], [-4.358, 0.0, 4.62], [0.0, 0.0, 4.62], [-10.896, -8.716, 6.152], [-2.179, -4.358, 6.152], [-6.537, -8.716, 6.152], [-6.537, -4.358, 6.152], [-6.537, 0.0, 6.152], [-2.179, 0.0, 6.152], [-10.927, -10.903, 7.699], [-2.188, -6.554, 7.722], [-6.609, -10.889, 7.664], [-6.655, -6.524, 7.733], [-6.386, -2.204, 7.728], [-2.157, -2.162, 7.709], [-8.741, -10.553, 9.201], [-8.632, -1.985, 9.155], [-4.425, -11.074, 9.239], [-4.397, -6.152, 9.232], [-8.802, -6.727, 9.39], [-4.198, -2.523, 9.461], [-4.474, -8.643, 10.135], [-9.499, -4.257, 10.15], [-8.603, -12.904, 10.256], [-2.11, -0.881, 11.303], [-6.801, -9.073, 11.362], [-11.24, -12.808, 11.347], [-2.622, -5.657, 11.429], [-6.624, -4.274, 11.473], [-2.512, -3.196, 11.552], [-8.387, -1.951, 12.222], [-5.14, -11.759, 12.293], [-5.191, -6.675, 12.371], [-5.09, -1.785, 12.418], [-8.295, -6.756, 12.442], [-9.693, -9.33, 13.052], [-3.865, -9.268, 13.034], [-7.898, -12.23, 13.182], [-3.912, -4.224, 13.289], [-9.71, -4.288, 13.362], [-2.429, -6.819, 14.076], [-2.344, -1.717, 14.127], [-11.019, -12.055, 14.123], [-6.741, -9.392, 14.25], [-6.71, -4.234, 14.403], [-0.152, -0.288, 14.863], [-4.54, -10.787, 15.061], [-4.572, -0.374, 15.111], [-8.886, -8.09, 15.148], [-4.593, -8.086, 15.156], [-8.892, -10.746, 15.151], [-4.558, -5.58, 15.168], [-4.579, -2.857, 15.152], [-8.89, -2.824, 15.199], [-8.887, -5.633, 15.279], [-6.757, -1.567, 16.006], [-6.644, -12.094, 15.992], [-6.716, -6.84, 16.068], [-11.084, -9.412, 16.01], [-2.428, -4.246, 16.104], [-3.819, -1.59, 17.503], [-12.516, -12.06, 17.444], [-8.15, -9.47, 17.507], [-3.817, -6.848, 17.533], [-8.189, -4.203, 17.575], [-5.304, -4.21, 17.578], [-0.939, -1.6, 17.507], [-9.64, -12.059, 17.491], [-5.273, -9.454, 17.501], [-9.646, -6.85, 17.566], [-2.393, -4.224, 19.122], [-6.739, -1.574, 19.078], [-6.713, -12.082, 19.034], [-11.085, -9.456, 19.049], [-6.719, -6.844, 19.133], [-4.575, -2.895, 19.938], [-0.19, -0.294, 19.914], [-8.903, -10.766, 19.899], [-4.538, -8.151, 19.931], [-8.904, -5.531, 19.946], [-4.56, -5.528, 19.95], [-8.913, -2.901, 19.931], [-4.558, -0.292, 19.908], [-4.542, -10.764, 19.901], [-8.899, -8.165, 19.921], [-6.737, -4.189, 20.79], [-2.382, -1.595, 20.739], [-11.091, -12.05, 20.766], [-6.71, -9.48, 20.751], [-2.369, -6.863, 20.782], [-3.841, -4.205, 22.322], [-8.166, -1.597, 22.342], [-8.173, -12.081, 22.296], [-3.806, -9.448, 22.345], [-8.139, -6.86, 22.273], [-5.294, -6.854, 22.331], [-9.677, -4.21, 22.307], [-5.324, -1.585, 22.35], [-5.303, -12.056, 22.292], [-9.631, -9.482, 22.326]]}}, {"contact_face": "(101)", "contact_strains_percent": [4.7, 1.0], "area_angstrom2": 114.0, "formula": "Al24Ga26Ni32Sb55Zr63", "electron_barrier_eV": 0.29, "hole_barrier_eV": 0.56, "interface_energy_J_per_m2": 0.09, "k_mesh": [4, 2, 1], "largest_force_eV_per_angstrom": 0.097, "relaxation_settled": true, "thickest_mixed_layer_angstrom": 2.7, "contact_atoms": 95, "contact_atoms_over_3.6_angstrom_from_the_semiconductors": 57, "structure_from_the_learned_potential": {"lattice_angstrom": [[8.716, 0.0, 0.0], [0.0, 13.075, 0.0], [-1.73, -5.703, 41.557]], "species": ["Zr", "Zr", "Zr", "Zr", "Ni", "Ni", "Ni", "Ni", "Zr", "Zr", "Zr", "Zr", "Ni", "Zr", "Zr", "Ni", "Zr", "Sb", "Ni", "Sb", "Ni", "Zr", "Zr", "Zr", "Ga", "Sb", "Sb", "Sb", "Zr", "Sb", "Al", "Al", "Zr", "Al", "Al", "Al", "Al", "Sb", "Sb", "Sb", "Sb", "Sb", "Sb", "Ga", "Ga", "Ga", "Ga", "Ga", "Ga", "Sb", "Sb", "Sb", "Sb", "Sb", "Sb", "Al", "Al", "Al", "Al", "Al", "Al", "Sb", "Sb", "Sb", "Sb", "Sb", "Sb", "Ga", "Ga", "Ga", "Ga", "Ga", "Ga", "Sb", "Sb", "Sb", "Sb", "Sb", "Sb", "Al", "Al", "Al", "Al", "Al", "Al", "Sb", "Sb", "Sb", "Sb", "Sb", "Sb", "Ga", "Ga", "Ga", "Ga", "Ga", "Ga", "Sb", "Sb", "Sb", "Sb", "Sb", "Sb", "Al", "Al", "Al", "Al", "Al", "Al", "Sb", "Sb", "Sb", "Sb", "Sb", "Sb", "Ga", "Ga", "Ga", "Ga", "Ga", "Ga", "Ga", "Sb", "Sb", "Sb", "Sb", "Zr", "Sb", "Zr", "Zr", "Zr", "Sb", "Sb", "Ni", "Ni", "Zr", "Zr", "Ni", "Zr", "Ni", "Zr", "Zr", "Zr", "Zr", "Ni", "Ni", "Ni", "Ni", "Zr", "Zr", "Zr", "Zr", "Zr", "Zr", "Zr", "Zr", "Ni", "Ni", "Ni", "Ni", "Zr", "Zr", "Zr", "Zr", "Zr", "Zr", "Zr", "Zr", "Ni", "Ni", "Ni", "Ni", "Zr", "Zr", "Zr", "Zr", "Zr", "Zr", "Zr", "Zr", "Ni", "Ni", "Ni", "Ni", "Zr", "Zr", "Zr", "Zr", "Zr", "Zr", "Zr", "Zr", "Ni", "Ni", "Ni", "Ni", "Zr", "Zr", "Zr", "Zr"], "cartesian_positions_angstrom": [[8.187, 3.057, -16.147], [7.995, 9.718, -16.016], [3.692, 12.926, -16.048], [3.701, 6.39, -15.913], [1.034, 7.495, -15.688], [5.395, 4.168, -15.711], [5.432, 10.772, -15.573], [1.049, 0.918, -15.561], [7.064, 6.397, -15.431], [2.817, 9.632, -15.326], [2.903, 3.187, -15.333], [7.143, 13.02, -15.29], [5.192, 1.746, -14.784], [0.976, 5.429, -13.957], [1.087, 11.811, -13.86], [2.983, 1.063, -13.843], [5.607, 8.58, -13.66], [6.886, 3.724, -13.633], [7.111, 10.738, -13.565], [0.098, 8.593, -13.454], [2.609, 7.448, -13.511], [4.716, 11.874, -13.346], [0.434, 1.822, -13.191], [4.461, 5.631, -13.123], [7.29, 6.276, -12.66], [3.124, 9.602, -12.395], [2.553, 3.617, -12.311], [7.236, 12.93, -12.222], [5.028, 1.948, -12.132], [2.499, 0.1, -11.574], [1.942, 6.498, -11.358], [6.389, 10.175, -11.195], [8.605, 4.343, -10.922], [5.791, 4.542, -10.736], [6.163, 7.507, -10.75], [2.18, 10.869, -10.312], [2.045, 2.215, -10.024], [8.563, 6.794, -9.384], [4.05, 6.501, -9.405], [8.482, 10.805, -9.333], [4.553, 10.884, -9.19], [4.545, 2.192, -9.164], [8.249, 2.121, -9.172], [-0.032, -0.114, -7.714], [8.694, 4.437, -7.74], [8.725, 8.807, -7.634], [4.396, -0.025, -7.658], [4.37, 4.4, -7.692], [4.355, 8.692, -7.708], [6.537, 13.075, -6.152], [6.537, 4.358, -6.152], [6.537, 8.716, -6.152], [2.179, 0.0, -6.152], [2.179, 4.358, -6.152], [2.179, 8.716, -6.152], [6.537, 10.896, -4.608], [6.537, 2.179, -4.608], [6.537, 6.537, -4.608], [2.179, 10.896, -4.608], [2.179, 2.179, -4.608], [2.179, 6.537, -4.608], [0.0, 10.896, -3.064], [8.716, 2.179, -3.064], [8.716, 6.537, -3.064], [4.358, 10.896, -3.064], [4.358, 2.179, -3.064], [4.358, 6.537, -3.064], [0.0, 0.0, -1.532], [8.716, 4.358, -1.532], [8.716, 8.716, -1.532], [4.358, 0.0, -1.532], [4.358, 4.358, -1.532], [4.358, 8.716, -1.532], [6.537, 13.075, 0.0], [6.537, 4.358, 0.0], [6.537, 8.716, 0.0], [2.179, 0.0, 0.0], [2.179, 4.358, 0.0], [2.179, 8.716, 0.0], [6.537, 10.896, 1.544], [6.537, 2.179, 1.544], [6.537, 6.537, 1.544], [2.179, 10.896, 1.544], [2.179, 2.179, 1.544], [2.179, 6.537, 1.544], [0.0, 10.896, 3.088], [8.716, 2.179, 3.088], [8.716, 6.537, 3.088], [4.358, 10.896, 3.088], [4.358, 2.179, 3.088], [4.358, 6.537, 3.088], [0.0, 0.0, 4.62], [8.716, 4.358, 4.62], [8.716, 8.716, 4.62], [4.358, 0.0, 4.62], [4.358, 4.358, 4.62], [4.358, 8.716, 4.62], [6.537, 13.075, 6.152], [6.537, 4.358, 6.152], [6.537, 8.716, 6.152], [2.179, 0.0, 6.152], [2.179, 4.358, 6.152], [2.179, 8.716, 6.152], [6.542, 10.874, 7.608], [6.547, 2.173, 7.635], [6.51, 6.563, 7.762], [2.194, 10.916, 7.625], [2.202, 2.2, 7.746], [2.136, 6.502, 7.748], [8.718, 10.935, 9.081], [4.374, 10.84, 9.116], [8.66, 2.098, 9.19], [4.465, 2.277, 9.276], [-0.02, 6.325, 9.35], [4.288, 6.524, 9.367], [0.173, 8.716, 10.409], [4.587, 13.05, 10.566], [8.566, 13.0, 10.739], [5.302, 4.311, 10.807], [4.112, 8.805, 10.835], [7.551, 5.174, 11.609], [8.021, 2.674, 11.73], [6.641, 9.024, 11.801], [2.29, 12.692, 11.828], [1.821, 9.284, 12.51], [2.021, 2.826, 12.528], [5.069, 6.533, 12.569], [6.342, 12.644, 12.594], [8.481, 7.26, 13.35], [4.529, 10.332, 13.512], [0.245, 0.698, 13.641], [2.352, 5.796, 13.716], [5.04, 3.778, 13.698], [6.616, 1.788, 13.853], [2.037, 11.432, 13.958], [3.805, 0.707, 14.12], [8.258, 3.986, 14.159], [6.281, 8.301, 14.188], [8.038, 10.457, 14.178], [4.082, 7.535, 14.958], [2.046, 9.173, 15.46], [2.173, 2.919, 15.519], [6.364, 12.639, 15.588], [6.366, 6.078, 15.616], [3.786, 11.509, 15.775], [3.847, 5.103, 15.816], [8.15, 8.308, 15.862], [8.222, 1.781, 15.879], [1.213, 12.608, 16.206], [0.998, 6.146, 16.262], [5.592, 2.772, 16.304], [5.477, 9.411, 16.338], [3.773, 0.697, 17.448], [8.142, 10.48, 17.517], [3.725, 7.152, 17.582], [8.166, 3.936, 17.504], [5.532, 5.031, 17.912], [1.194, 1.782, 17.863], [5.512, 11.587, 17.904], [1.162, 8.304, 17.871], [2.93, 3.964, 18.22], [7.284, 0.686, 18.258], [2.883, 10.486, 18.208], [7.254, 7.212, 18.316], [5.504, 2.81, 19.554], [1.156, 12.64, 19.517], [5.486, 9.358, 19.569], [1.136, 6.062, 19.555], [7.24, 5.002, 19.913], [2.889, 1.752, 19.878], [7.238, 11.565, 19.866], [2.879, 8.278, 19.884], [4.619, 6.077, 20.28], [0.277, 2.818, 20.243], [4.609, 12.66, 20.211], [0.257, 9.36, 20.23], [7.227, 0.677, 21.535], [2.862, 10.502, 21.472], [7.241, 7.207, 21.571], [2.869, 3.92, 21.556], [0.249, 5.012, 21.919], [4.599, 1.765, 21.9], [0.253, 11.582, 21.864], [4.618, 8.281, 21.873], [6.341, 3.951, 22.266], [1.988, 0.681, 22.243], [6.378, 10.508, 22.198], [1.981, 7.203, 22.227], [0.228, 2.81, 23.536], [4.574, 12.598, 23.499], [0.255, 9.378, 23.499], [4.571, 6.08, 23.552], [1.966, 4.989, 23.914], [6.301, 1.777, 23.879], [1.962, 11.554, 23.865], [6.331, 8.266, 23.9], [8.068, 6.1, 24.33], [3.694, 2.842, 24.336], [8.099, 12.682, 24.276], [3.745, 9.391, 24.123]]}, "structure_relaxed_in_r2scan": {"lattice_angstrom": [[8.716, 0.0, 0.0], [0.0, 13.075, 0.0], [-1.711, -5.707, 41.52]], "species": ["Zr", "Zr", "Zr", "Zr", "Ni", "Ni", "Ni", "Ni", "Zr", "Zr", "Zr", "Zr", "Ni", "Zr", "Zr", "Ni", "Zr", "Sb", "Ni", "Sb", "Ni", "Zr", "Zr", "Zr", "Ga", "Sb", "Sb", "Sb", "Zr", "Sb", "Al", "Al", "Zr", "Al", "Al", "Al", "Al", "Sb", "Sb", "Sb", "Sb", "Sb", "Sb", "Ga", "Ga", "Ga", "Ga", "Ga", "Ga", "Sb", "Sb", "Sb", "Sb", "Sb", "Sb", "Al", "Al", "Al", "Al", "Al", "Al", "Sb", "Sb", "Sb", "Sb", "Sb", "Sb", "Ga", "Ga", "Ga", "Ga", "Ga", "Ga", "Sb", "Sb", "Sb", "Sb", "Sb", "Sb", "Al", "Al", "Al", "Al", "Al", "Al", "Sb", "Sb", "Sb", "Sb", "Sb", "Sb", "Ga", "Ga", "Ga", "Ga", "Ga", "Ga", "Sb", "Sb", "Sb", "Sb", "Sb", "Sb", "Al", "Al", "Al", "Al", "Al", "Al", "Sb", "Sb", "Sb", "Sb", "Sb", "Sb", "Ga", "Ga", "Ga", "Ga", "Ga", "Ga", "Ga", "Sb", "Sb", "Sb", "Sb", "Zr", "Sb", "Zr", "Zr", "Zr", "Sb", "Sb", "Ni", "Ni", "Zr", "Zr", "Ni", "Zr", "Ni", "Zr", "Zr", "Zr", "Zr", "Ni", "Ni", "Ni", "Ni", "Zr", "Zr", "Zr", "Zr", "Zr", "Zr", "Zr", "Zr", "Ni", "Ni", "Ni", "Ni", "Zr", "Zr", "Zr", "Zr", "Zr", "Zr", "Zr", "Zr", "Ni", "Ni", "Ni", "Ni", "Zr", "Zr", "Zr", "Zr", "Zr", "Zr", "Zr", "Zr", "Ni", "Ni", "Ni", "Ni", "Zr", "Zr", "Zr", "Zr", "Zr", "Zr", "Zr", "Zr", "Ni", "Ni", "Ni", "Ni", "Zr", "Zr", "Zr", "Zr"], "cartesian_positions_angstrom": [[8.2, 3.069, -16.2], [7.979, 9.73, -16.033], [3.723, 12.943, -16.086], [3.679, 6.395, -16.023], [1.002, 7.515, -15.746], [5.361, 4.188, -15.755], [5.399, 10.725, -15.592], [1.023, 0.892, -15.624], [7.077, 6.423, -15.47], [2.801, 9.663, -15.387], [2.866, 3.142, -15.388], [7.135, 12.975, -15.34], [5.254, 1.786, -14.777], [1.003, 5.446, -14.027], [1.072, 11.801, -13.928], [2.996, 1.025, -13.899], [5.527, 8.544, -13.728], [6.933, 3.715, -13.68], [7.053, 10.697, -13.567], [0.109, 8.591, -13.515], [2.626, 7.422, -13.585], [4.684, 11.85, -13.374], [0.395, 1.803, -13.242], [4.427, 5.435, -13.392], [7.207, 6.308, -12.711], [3.066, 9.583, -12.45], [2.489, 3.588, -12.363], [7.208, 12.922, -12.246], [5.017, 1.956, -12.182], [2.46, 0.123, -11.602], [2.123, 6.399, -11.434], [6.417, 10.138, -11.202], [8.596, 4.416, -10.949], [5.773, 4.55, -10.918], [6.428, 7.366, -10.595], [2.192, 10.877, -10.349], [1.968, 2.233, -10.042], [8.769, 6.709, -9.239], [4.124, 6.516, -9.404], [8.476, 10.828, -9.335], [4.559, 10.873, -9.194], [4.477, 2.206, -9.181], [8.15, 2.183, -9.159], [-0.017, -0.068, -7.722], [8.702, 4.42, -7.696], [8.733, 8.855, -7.618], [4.386, -0.016, -7.676], [4.367, 4.411, -7.698], [4.352, 8.688, -7.704], [6.537, 13.075, -6.152], [6.537, 4.358, -6.152], [6.537, 8.716, -6.152], [2.179, 0.0, -6.152], [2.179, 4.358, -6.152], [2.179, 8.716, -6.152], [6.537, 10.896, -4.608], [6.537, 2.179, -4.608], [6.537, 6.537, -4.608], [2.179, 10.896, -4.608], [2.179, 2.179, -4.608], [2.179, 6.537, -4.608], [0.0, 10.896, -3.064], [8.716, 2.179, -3.064], [8.716, 6.537, -3.064], [4.358, 10.896, -3.064], [4.358, 2.179, -3.064], [4.358, 6.537, -3.064], [0.0, 0.0, -1.532], [8.716, 4.358, -1.532], [8.716, 8.716, -1.532], [4.358, 0.0, -1.532], [4.358, 4.358, -1.532], [4.358, 8.716, -1.532], [6.537, 13.075, 0.0], [6.537, 4.358, 0.0], [6.537, 8.716, 0.0], [2.179, 0.0, 0.0], [2.179, 4.358, 0.0], [2.179, 8.716, 0.0], [6.537, 10.896, 1.544], [6.537, 2.179, 1.544], [6.537, 6.537, 1.544], [2.179, 10.896, 1.544], [2.179, 2.179, 1.544], [2.179, 6.537, 1.544], [0.0, 10.896, 3.088], [8.716, 2.179, 3.088], [8.716, 6.537, 3.088], [4.358, 10.896, 3.088], [4.358, 2.179, 3.088], [4.358, 6.537, 3.088], [0.0, 0.0, 4.62], [8.716, 4.358, 4.62], [8.716, 8.716, 4.62], [4.358, 0.0, 4.62], [4.358, 4.358, 4.62], [4.358, 8.716, 4.62], [6.537, 13.075, 6.152], [6.537, 4.358, 6.152], [6.537, 8.716, 6.152], [2.179, 0.0, 6.152], [2.179, 4.358, 6.152], [2.179, 8.716, 6.152], [6.562, 10.872, 7.629], [6.569, 2.176, 7.651], [6.521, 6.563, 7.773], [2.2, 10.914, 7.646], [2.219, 2.202, 7.764], [2.138, 6.499, 7.757], [8.732, 10.899, 9.138], [4.393, 10.855, 9.137], [8.681, 2.112, 9.217], [4.49, 2.29, 9.299], [-0.024, 6.306, 9.352], [4.301, 6.532, 9.374], [0.225, 8.676, 10.489], [4.645, 13.062, 10.609], [8.6, 12.998, 10.745], [5.304, 4.346, 10.828], [4.145, 8.824, 10.854], [7.598, 5.229, 11.668], [7.969, 2.703, 11.76], [6.67, 8.999, 11.87], [2.332, 12.643, 11.829], [1.841, 9.278, 12.646], [2.009, 2.805, 12.545], [5.106, 6.555, 12.655], [6.335, 12.634, 12.676], [8.489, 7.302, 13.522], [4.491, 10.311, 13.567], [0.227, 0.679, 13.634], [2.343, 5.806, 13.778], [5.032, 3.781, 13.739], [6.607, 1.826, 13.869], [1.977, 11.468, 14.017], [3.788, 0.692, 14.119], [8.223, 4.014, 14.221], [6.224, 8.32, 14.267], [8.007, 10.477, 14.217], [4.009, 7.552, 14.981], [1.98, 9.268, 15.58], [2.141, 2.898, 15.529], [6.372, 12.637, 15.622], [6.335, 6.086, 15.678], [3.791, 11.548, 15.828], [3.817, 5.077, 15.832], [8.114, 8.304, 15.96], [8.219, 1.759, 15.908], [1.146, 12.621, 16.248], [0.984, 6.13, 16.328], [5.578, 2.75, 16.331], [5.42, 9.405, 16.402], [3.77, 0.673, 17.47], [8.134, 10.486, 17.544], [3.678, 7.15, 17.603], [8.147, 3.922, 17.512], [5.493, 5.029, 17.926], [1.196, 1.797, 17.865], [5.496, 11.607, 17.932], [1.135, 8.293, 17.921], [2.897, 3.946, 18.212], [7.269, 0.698, 18.278], [2.849, 10.521, 18.265], [7.225, 7.212, 18.346], [5.505, 2.827, 19.538], [1.144, 12.661, 19.516], [5.47, 9.375, 19.558], [1.126, 6.042, 19.572], [7.23, 4.98, 19.894], [2.904, 1.726, 19.852], [7.246, 11.546, 19.868], [2.863, 8.273, 19.887], [4.574, 6.059, 20.266], [0.273, 2.816, 20.225], [4.616, 12.673, 20.226], [0.267, 9.36, 20.221], [7.249, 0.681, 21.483], [2.894, 10.52, 21.46], [7.209, 7.206, 21.542], [2.872, 3.901, 21.506], [0.233, 5.031, 21.892], [4.603, 1.786, 21.867], [0.266, 11.59, 21.836], [4.618, 8.292, 21.836], [6.322, 3.951, 22.21], [2.004, 0.671, 22.195], [6.379, 10.511, 22.148], [1.987, 7.198, 22.207], [0.263, 2.794, 23.459], [4.614, 12.626, 23.452], [0.258, 9.362, 23.431], [4.569, 6.058, 23.494], [1.95, 4.997, 23.862], [6.326, 1.79, 23.812], [1.986, 11.54, 23.802], [6.338, 8.254, 23.843], [8.052, 6.1, 24.268], [3.688, 2.862, 24.266], [8.102, 12.686, 24.183], [3.776, 9.391, 24.073]]}}, {"contact_face": "(110)", "contact_strains_percent": [-0.8, -4.2], "area_angstrom2": 114.0, "formula": "Al24Ga24Ni26Sb55Zr55", "electron_barrier_eV": 0.48, "hole_barrier_eV": 0.37, "interface_energy_J_per_m2": -0.02, "rough_electron_barriers_at_the_semiconductors_upper_and_lower_faces_from_the_field_in_its_middle_eV": [0.55, 0.41], "k_mesh": [4, 2, 1], "largest_force_eV_per_angstrom": 0.079, "relaxation_settled": true, "thickest_mixed_layer_angstrom": 2.9, "contact_atoms": 81, "contact_atoms_over_3.6_angstrom_from_the_semiconductors": 39, "structure_from_the_learned_potential": {"lattice_angstrom": [[-8.716, 0.0, 0.0], [-4.358, -13.075, 0.0], [-2.873, -5.6, 38.794]], "species": ["Zr", "Zr", "Zr", "Zr", "Zr", "Ni", "Ni", "Ni", "Ni", "Ni", "Ni", "Ni", "Ni", "Ni", "Ni", "Zr", "Zr", "Zr", "Zr", "Zr", "Sb", "Sb", "Zr", "Zr", "Zr", "Zr", "Zr", "Zr", "Zr", "Zr", "Sb", "Sb", "Sb", "Sb", "Sb", "Zr", "Al", "Al", "Al", "Al", "Al", "Al", "Sb", "Sb", "Sb", "Sb", "Sb", "Sb", "Ga", "Ga", "Ga", "Ga", "Ga", "Ga", "Sb", "Sb", "Sb", "Sb", "Sb", "Sb", "Al", "Al", "Al", "Al", "Al", "Al", "Sb", "Sb", "Sb", "Sb", "Sb", "Sb", "Ga", "Ga", "Ga", "Ga", "Ga", "Ga", "Sb", "Sb", "Sb", "Sb", "Sb", "Sb", "Al", "Al", "Al", "Al", "Al", "Al", "Sb", "Sb", "Sb", "Sb", "Sb", "Sb", "Ga", "Ga", "Ga", "Ga", "Ga", "Ga", "Sb", "Sb", "Sb", "Sb", "Sb", "Sb", "Al", "Al", "Al", "Al", "Al", "Al", "Sb", "Sb", "Sb", "Sb", "Sb", "Sb", "Zr", "Ga", "Ga", "Ga", "Ga", "Ga", "Ga", "Sb", "Sb", "Ni", "Ni", "Sb", "Sb", "Ni", "Sb", "Sb", "Ni", "Ni", "Ni", "Zr", "Zr", "Zr", "Zr", "Zr", "Zr", "Zr", "Zr", "Zr", "Zr", "Zr", "Zr", "Zr", "Zr", "Zr", "Zr", "Zr", "Zr", "Zr", "Zr", "Ni", "Ni", "Ni", "Ni", "Ni", "Ni", "Ni", "Ni", "Ni", "Ni", "Zr", "Zr", "Zr", "Zr", "Zr", "Zr", "Zr", "Zr", "Zr", "Zr", "Zr", "Zr", "Zr", "Zr", "Zr"], "cartesian_positions_angstrom": [[-7.989, -3.103, -17.203], [-3.656, -5.788, -17.166], [-12.356, -10.947, -17.075], [-3.675, -0.485, -17.063], [-8.016, -8.39, -17.046], [-7.965, -5.793, -16.319], [-5.864, -12.226, -16.275], [-1.56, -4.428, -16.312], [-7.92, -0.532, -16.269], [-3.606, -3.147, -16.218], [-5.813, -1.813, -16.133], [-5.822, -7.032, -16.117], [-3.661, -8.354, -16.085], [-8.026, -10.955, -16.026], [-10.196, -9.678, -16.007], [-1.396, -1.738, -15.49], [-10.196, -7.031, -15.47], [-5.75, -4.395, -15.454], [-10.145, -12.27, -15.166], [-5.898, -9.569, -15.207], [-8.595, -4.198, -14.465], [-4.269, -12.139, -14.229], [-4.207, -1.913, -14.02], [-4.345, -6.892, -13.906], [-7.445, -6.785, -13.772], [-7.159, -12.304, -13.783], [-11.72, -9.628, -13.777], [-7.318, -1.762, -13.655], [-8.704, -9.733, -13.51], [-2.512, -4.494, -13.31], [-10.264, -7.32, -12.578], [-1.478, -1.655, -12.561], [-5.433, -4.305, -12.517], [-9.719, -13.005, -12.217], [-5.948, -8.82, -12.259], [-8.527, -4.171, -11.513], [-6.649, -11.176, -11.044], [-10.724, -10.731, -11.078], [-6.553, -6.407, -10.931], [-6.575, -2.179, -10.834], [-2.278, -5.812, -10.511], [-2.401, -3.024, -10.501], [-4.32, -10.974, -9.519], [-8.679, -10.794, -9.3], [-8.709, -6.404, -9.182], [-4.465, -6.543, -9.209], [-4.49, -2.173, -9.146], [-8.816, -2.295, -9.119], [-8.71, -8.723, -7.692], [-8.694, -4.364, -7.563], [-4.357, -8.84, -7.788], [-4.387, -4.382, -7.66], [-4.355, 0.1, -7.709], [0.009, 0.095, -7.756], [-10.896, -8.716, -6.152], [-2.179, -4.358, -6.152], [-6.537, -8.716, -6.152], [-6.537, -4.358, -6.152], [-6.537, 0.0, -6.152], [-2.179, 0.0, -6.152], [-10.896, -10.896, -4.608], [-2.179, -6.537, -4.608], [-6.537, -10.896, -4.608], [-6.537, -6.537, -4.608], [-6.537, -2.179, -4.608], [-2.179, -2.179, -4.608], [-8.716, -10.896, -3.064], [-8.716, -6.537, -3.064], [-4.358, -10.896, -3.064], [-4.358, -6.537, -3.064], [-4.358, -2.179, -3.064], [-8.716, -2.179, -3.064], [-8.716, -8.716, -1.532], [-8.716, -4.358, -1.532], [-4.358, -8.716, -1.532], [-4.358, -4.358, -1.532], [-4.358, 0.0, -1.532], [0.0, 0.0, -1.532], [-10.896, -8.716, 0.0], [-2.179, -4.358, 0.0], [-6.537, -8.716, 0.0], [-6.537, -4.358, 0.0], [-6.537, 0.0, 0.0], [-2.179, 0.0, 0.0], [-10.896, -10.896, 1.544], [-2.179, -6.537, 1.544], [-6.537, -10.896, 1.544], [-6.537, -6.537, 1.544], [-6.537, -2.179, 1.544], [-2.179, -2.179, 1.544], [-8.716, -10.896, 3.088], [-8.716, -6.537, 3.088], [-4.358, -10.896, 3.088], [-4.358, -6.537, 3.088], [-4.358, -2.179, 3.088], [-8.716, -2.179, 3.088], [-8.716, -8.716, 4.62], [-8.716, -4.358, 4.62], [-4.358, -8.716, 4.62], [-4.358, -4.358, 4.62], [-4.358, 0.0, 4.62], [0.0, 0.0, 4.62], [-10.896, -8.716, 6.152], [-2.179, -4.358, 6.152], [-6.537, -8.716, 6.152], [-6.537, -4.358, 6.152], [-6.537, 0.0, 6.152], [-2.179, 0.0, 6.152], [-10.92, -10.9, 7.731], [-2.161, -6.529, 7.724], [-6.556, -10.869, 7.734], [-6.531, -6.572, 7.724], [-6.573, -2.158, 7.624], [-2.144, -2.202, 7.628], [-4.36, -2.182, 9.026], [-8.714, -2.19, 9.137], [-4.327, -6.523, 9.322], [-4.37, -10.963, 9.358], [-8.764, -10.942, 9.371], [-8.707, -6.484, 9.368], [-10.916, -8.665, 10.654], [-4.757, -4.145, 10.746], [-3.992, -0.269, 10.796], [-8.055, -8.751, 10.908], [-4.975, -8.777, 10.967], [-0.461, -0.222, 10.903], [-8.198, -4.145, 10.9], [-6.744, -1.179, 12.432], [-1.916, -3.147, 12.463], [-2.328, -0.641, 12.549], [-6.384, -3.712, 12.551], [-10.846, -6.45, 12.626], [-11.304, -10.813, 12.728], [-6.56, -8.741, 12.725], [-6.22, -6.244, 12.797], [-6.708, -11.206, 12.818], [-8.588, -7.402, 12.886], [-8.966, -12.548, 12.95], [-4.11, -4.741, 12.946], [-4.151, -8.129, 13.717], [-4.346, -2.16, 13.67], [-4.505, -12.794, 13.78], [-8.562, -4.755, 13.757], [-8.932, -9.723, 13.855], [-10.268, -12.656, 15.225], [-2.81, -4.79, 15.238], [-7.195, -7.434, 15.374], [-7.258, -2.222, 15.297], [-7.378, -12.666, 15.358], [-5.72, -4.761, 15.343], [-1.469, -2.163, 15.329], [-5.884, -10.087, 15.488], [-10.141, -7.386, 15.489], [-11.629, -10.091, 15.676], [-8.718, -10.028, 16.905], [-4.4, -12.755, 16.841], [-8.672, -4.76, 16.808], [-4.362, -2.196, 16.778], [-4.334, -7.431, 16.858], [-8.661, -7.376, 17.786], [-4.392, -10.075, 17.845], [-8.707, -2.214, 17.755], [-8.759, -12.694, 17.744], [-4.322, -4.8, 17.721], [-6.525, -8.715, 17.797], [-10.903, -11.421, 17.817], [-6.508, -3.494, 17.747], [-2.213, -0.92, 17.756], [-2.156, -6.07, 17.752], [-6.514, -6.072, 18.618], [-10.862, -8.701, 18.631], [-6.531, -0.944, 18.633], [-6.576, -11.408, 18.598], [-2.176, -3.482, 18.619], [-9.416, -6.089, 20.173], [-5.051, -8.696, 20.146], [-0.716, -0.924, 20.207], [-9.41, -11.352, 20.177], [-5.09, -3.498, 20.221], [-7.978, -8.722, 20.197], [-12.359, -11.384, 20.142], [-7.995, -3.488, 20.236], [-3.634, -0.909, 20.228], [-3.624, -6.099, 20.152]]}, "structure_relaxed_in_r2scan": {"lattice_angstrom": [[-8.716, 0.0, 0.0], [-4.358, -13.075, 0.0], [-2.884, -5.642, 38.776]], "species": ["Zr", "Zr", "Zr", "Zr", "Zr", "Ni", "Ni", "Ni", "Ni", "Ni", "Ni", "Ni", "Ni", "Ni", "Ni", "Zr", "Zr", "Zr", "Zr", "Zr", "Sb", "Sb", "Zr", "Zr", "Zr", "Zr", "Zr", "Zr", "Zr", "Zr", "Sb", "Sb", "Sb", "Sb", "Sb", "Zr", "Al", "Al", "Al", "Al", "Al", "Al", "Sb", "Sb", "Sb", "Sb", "Sb", "Sb", "Ga", "Ga", "Ga", "Ga", "Ga", "Ga", "Sb", "Sb", "Sb", "Sb", "Sb", "Sb", "Al", "Al", "Al", "Al", "Al", "Al", "Sb", "Sb", "Sb", "Sb", "Sb", "Sb", "Ga", "Ga", "Ga", "Ga", "Ga", "Ga", "Sb", "Sb", "Sb", "Sb", "Sb", "Sb", "Al", "Al", "Al", "Al", "Al", "Al", "Sb", "Sb", "Sb", "Sb", "Sb", "Sb", "Ga", "Ga", "Ga", "Ga", "Ga", "Ga", "Sb", "Sb", "Sb", "Sb", "Sb", "Sb", "Al", "Al", "Al", "Al", "Al", "Al", "Sb", "Sb", "Sb", "Sb", "Sb", "Sb", "Zr", "Ga", "Ga", "Ga", "Ga", "Ga", "Ga", "Sb", "Sb", "Ni", "Ni", "Sb", "Sb", "Ni", "Sb", "Sb", "Ni", "Ni", "Ni", "Zr", "Zr", "Zr", "Zr", "Zr", "Zr", "Zr", "Zr", "Zr", "Zr", "Zr", "Zr", "Zr", "Zr", "Zr", "Zr", "Zr", "Zr", "Zr", "Zr", "Ni", "Ni", "Ni", "Ni", "Ni", "Ni", "Ni", "Ni", "Ni", "Ni", "Zr", "Zr", "Zr", "Zr", "Zr", "Zr", "Zr", "Zr", "Zr", "Zr", "Zr", "Zr", "Zr", "Zr", "Zr"], "cartesian_positions_angstrom": [[-7.975, -3.028, -17.21], [-3.633, -5.712, -17.155], [-12.324, -10.92, -17.076], [-3.65, -0.461, -17.085], [-8.008, -8.341, -17.046], [-7.946, -5.724, -16.343], [-5.846, -12.182, -16.301], [-1.527, -4.389, -16.343], [-7.932, -0.481, -16.281], [-3.592, -3.094, -16.24], [-5.824, -1.773, -16.142], [-5.823, -7.008, -16.163], [-3.649, -8.325, -16.129], [-8.004, -10.92, -16.087], [-10.186, -9.645, -16.014], [-1.402, -1.703, -15.459], [-10.173, -6.965, -15.492], [-5.748, -4.349, -15.469], [-10.112, -12.236, -15.219], [-5.877, -9.573, -15.268], [-8.597, -4.183, -14.471], [-4.257, -12.099, -14.246], [-4.206, -1.884, -14.031], [-4.323, -6.841, -13.996], [-7.392, -6.788, -13.804], [-7.165, -12.28, -13.78], [-11.716, -9.557, -13.795], [-7.327, -1.743, -13.665], [-8.721, -9.695, -13.655], [-2.546, -4.452, -13.386], [-10.216, -7.241, -12.602], [-1.504, -1.66, -12.538], [-5.392, -4.331, -12.528], [-9.728, -12.945, -12.272], [-5.939, -8.871, -12.337], [-8.578, -4.273, -11.568], [-6.607, -11.235, -11.035], [-10.733, -10.702, -11.089], [-6.572, -6.448, -10.965], [-6.569, -2.214, -10.898], [-2.29, -5.814, -10.503], [-2.37, -3.032, -10.474], [-4.316, -10.98, -9.491], [-8.68, -10.816, -9.31], [-8.716, -6.44, -9.163], [-4.488, -6.551, -9.215], [-4.5, -2.186, -9.162], [-8.775, -2.304, -9.132], [-8.706, -8.755, -7.677], [-8.687, -4.372, -7.567], [-4.357, -8.839, -7.774], [-4.402, -4.384, -7.655], [-4.36, 0.087, -7.71], [0.011, 0.075, -7.739], [-10.896, -8.716, -6.152], [-2.179, -4.358, -6.152], [-6.537, -8.716, -6.152], [-6.537, -4.358, -6.152], [-6.537, 0.0, -6.152], [-2.179, 0.0, -6.152], [-10.896, -10.896, -4.608], [-2.179, -6.537, -4.608], [-6.537, -10.896, -4.608], [-6.537, -6.537, -4.608], [-6.537, -2.179, -4.608], [-2.179, -2.179, -4.608], [-8.716, -10.896, -3.064], [-8.716, -6.537, -3.064], [-4.358, -10.896, -3.064], [-4.358, -6.537, -3.064], [-4.358, -2.179, -3.064], [-8.716, -2.179, -3.064], [-8.716, -8.716, -1.532], [-8.716, -4.358, -1.532], [-4.358, -8.716, -1.532], [-4.358, -4.358, -1.532], [-4.358, 0.0, -1.532], [0.0, 0.0, -1.532], [-10.896, -8.716, 0.0], [-2.179, -4.358, 0.0], [-6.537, -8.716, 0.0], [-6.537, -4.358, 0.0], [-6.537, 0.0, 0.0], [-2.179, 0.0, 0.0], [-10.896, -10.896, 1.544], [-2.179, -6.537, 1.544], [-6.537, -10.896, 1.544], [-6.537, -6.537, 1.544], [-6.537, -2.179, 1.544], [-2.179, -2.179, 1.544], [-8.716, -10.896, 3.088], [-8.716, -6.537, 3.088], [-4.358, -10.896, 3.088], [-4.358, -6.537, 3.088], [-4.358, -2.179, 3.088], [-8.716, -2.179, 3.088], [-8.716, -8.716, 4.62], [-8.716, -4.358, 4.62], [-4.358, -8.716, 4.62], [-4.358, -4.358, 4.62], [-4.358, 0.0, 4.62], [0.0, 0.0, 4.62], [-10.896, -8.716, 6.152], [-2.179, -4.358, 6.152], [-6.537, -8.716, 6.152], [-6.537, -4.358, 6.152], [-6.537, 0.0, 6.152], [-2.179, 0.0, 6.152], [-10.93, -10.898, 7.736], [-2.141, -6.531, 7.731], [-6.545, -10.869, 7.738], [-6.518, -6.567, 7.722], [-6.574, -2.157, 7.638], [-2.153, -2.199, 7.641], [-4.366, -2.195, 9.066], [-8.721, -2.169, 9.17], [-4.321, -6.554, 9.316], [-4.372, -10.967, 9.374], [-8.756, -10.931, 9.347], [-8.68, -6.462, 9.358], [-10.857, -8.658, 10.787], [-4.767, -4.208, 10.731], [-3.97, -0.22, 10.765], [-7.994, -8.732, 10.874], [-4.942, -8.795, 10.981], [-0.489, -0.206, 10.914], [-8.138, -4.136, 10.879], [-6.751, -1.174, 12.474], [-1.906, -3.164, 12.49], [-2.322, -0.652, 12.522], [-6.402, -3.724, 12.538], [-10.847, -6.419, 12.652], [-11.357, -10.818, 12.771], [-6.538, -8.773, 12.721], [-6.204, -6.255, 12.842], [-6.814, -11.232, 12.855], [-8.604, -7.405, 12.826], [-9.017, -12.61, 12.918], [-4.09, -4.708, 12.925], [-4.12, -8.113, 13.748], [-4.338, -2.153, 13.687], [-4.551, -12.814, 13.818], [-8.537, -4.766, 13.791], [-8.984, -9.684, 13.868], [-10.272, -12.665, 15.269], [-2.834, -4.807, 15.289], [-7.202, -7.442, 15.372], [-7.261, -2.232, 15.326], [-7.39, -12.67, 15.388], [-5.716, -4.783, 15.371], [-1.467, -2.192, 15.372], [-5.894, -10.081, 15.459], [-10.151, -7.38, 15.521], [-11.623, -10.106, 15.725], [-8.723, -10.011, 16.908], [-4.425, -12.756, 16.864], [-8.66, -4.769, 16.825], [-4.364, -2.203, 16.769], [-4.328, -7.455, 16.857], [-8.651, -7.369, 17.783], [-4.41, -10.082, 17.849], [-8.709, -2.21, 17.768], [-8.772, -12.686, 17.73], [-4.314, -4.806, 17.722], [-6.527, -8.722, 17.782], [-10.915, -11.422, 17.834], [-6.509, -3.494, 17.749], [-2.225, -0.922, 17.768], [-2.141, -6.059, 17.759], [-6.494, -6.085, 18.607], [-10.855, -8.693, 18.634], [-6.533, -0.936, 18.627], [-6.604, -11.398, 18.582], [-2.153, -3.481, 18.62], [-9.396, -6.06, 20.153], [-5.041, -8.688, 20.118], [-0.716, -0.902, 20.193], [-9.39, -11.319, 20.155], [-5.074, -3.483, 20.175], [-7.965, -8.709, 20.173], [-12.366, -11.394, 20.115], [-7.981, -3.499, 20.232], [-3.636, -0.914, 20.196], [-3.628, -6.111, 20.128]]}}, {"contact_face": "(001)", "contact_strains_percent": [-4.8, -4.8], "area_angstrom2": 38.0, "formula": "Al8Ga9Ni12Sb17Zr18", "electron_barrier_eV": 0.48, "hole_barrier_eV": 0.37, "interface_energy_J_per_m2": -0.05, "rough_electron_barriers_at_the_semiconductors_upper_and_lower_faces_from_the_field_in_its_middle_eV": [0.3, 0.65], "depth_of_the_deepest_atom_whose_bonding_differs_from_the_bulks_angstrom": 4.6, "k_mesh": [4, 4, 1], "largest_force_eV_per_angstrom": 0.1, "relaxation_settled": true, "thickest_mixed_layer_angstrom": 2.7, "contact_atoms": 30, "contact_atoms_over_3.6_angstrom_from_the_semiconductors": 14, "structure_from_the_learned_potential": {"lattice_angstrom": [[4.358, 4.358, 0.0], [-4.358, 4.358, 0.0], [-2.128, 2.112, 37.768]], "species": ["Ni", "Ni", "Zr", "Zr", "Zr", "Zr", "Ni", "Ni", "Ga", "Al", "Sb", "Sb", "Al", "Sb", "Sb", "Ga", "Ga", "Sb", "Sb", "Al", "Al", "Sb", "Sb", "Ga", "Ga", "Sb", "Sb", "Al", "Al", "Sb", "Sb", "Ga", "Ga", "Sb", "Sb", "Al", "Al", "Sb", "Sb", "Ni", "Ga", "Ni", "Sb", "Zr", "Zr", "Ga", "Ni", "Ni", "Zr", "Zr", "Zr", "Zr", "Ni", "Ni", "Zr", "Zr", "Zr", "Zr", "Ni", "Ni", "Zr", "Zr", "Zr", "Zr"], "cartesian_positions_angstrom": [[-2.168, 6.533, -15.776], [-2.163, 2.176, -15.773], [1.469, 4.348, -14.376], [-1.439, 4.371, -14.37], [-0.009, 7.251, -14.358], [0.035, 1.454, -14.349], [-2.179, 2.171, -13.052], [-2.151, 6.525, -12.838], [-0.038, 3.072, -12.05], [0.08, 5.696, -11.953], [-2.914, 4.249, -11.788], [2.929, 4.454, -11.786], [2.174, 2.179, -10.34], [-0.234, 2.312, -9.263], [0.222, 6.416, -9.222], [-0.001, 0.012, -7.788], [-0.001, 4.349, -7.638], [2.179, 4.358, -6.152], [-2.179, 4.358, -6.152], [2.179, 2.179, -4.608], [2.179, 6.537, -4.608], [0.0, 6.537, -3.064], [0.0, 2.179, -3.064], [0.0, 0.0, -1.532], [0.0, 4.358, -1.532], [2.179, 4.358, 0.0], [-2.179, 4.358, 0.0], [2.179, 2.179, 1.544], [2.179, 6.537, 1.544], [0.0, 6.537, 3.088], [0.0, 2.179, 3.088], [0.0, 0.0, 4.62], [0.0, 4.358, 4.62], [2.179, 4.358, 6.152], [-2.179, 4.358, 6.152], [2.15, 2.185, 7.699], [2.215, 6.531, 7.713], [0.032, 5.899, 9.166], [-0.064, 2.941, 9.226], [2.172, 2.229, 10.166], [-2.772, 4.376, 10.468], [2.178, 6.529, 10.477], [2.288, 4.363, 11.842], [0.334, 2.021, 12.073], [-0.259, 6.322, 12.072], [-2.118, 3.375, 12.724], [0.05, 8.589, 13.528], [0.062, 4.242, 13.548], [2.243, 3.622, 14.864], [-2.125, 5.037, 14.925], [0.765, 6.478, 15.076], [-0.649, 2.12, 15.088], [0.05, 8.642, 16.381], [0.076, 4.284, 16.379], [2.244, 5.024, 17.776], [-0.679, 6.472, 17.803], [0.808, 2.111, 17.804], [-2.119, 3.574, 17.776], [0.065, 4.29, 19.196], [0.064, 8.648, 19.211], [-2.113, 5.025, 20.602], [-0.668, 2.112, 20.602], [0.801, 6.467, 20.601], [2.241, 3.557, 20.603]]}, "structure_relaxed_in_r2scan": {"lattice_angstrom": [[4.358, 4.358, 0.0], [-4.358, 4.358, 0.0], [-2.128, 2.119, 37.911]], "species": ["Ni", "Ni", "Zr", "Zr", "Zr", "Zr", "Ni", "Ni", "Ga", "Al", "Sb", "Sb", "Al", "Sb", "Sb", "Ga", "Ga", "Sb", "Sb", "Al", "Al", "Sb", "Sb", "Ga", "Ga", "Sb", "Sb", "Al", "Al", "Sb", "Sb", "Ga", "Ga", "Sb", "Sb", "Al", "Al", "Sb", "Sb", "Ni", "Ga", "Ni", "Sb", "Zr", "Zr", "Ga", "Ni", "Ni", "Zr", "Zr", "Zr", "Zr", "Ni", "Ni", "Zr", "Zr", "Zr", "Zr", "Ni", "Ni", "Zr", "Zr", "Zr", "Zr"], "cartesian_positions_angstrom": [[-2.164, 6.54, -15.826], [-2.153, 2.182, -15.794], [1.482, 4.348, -14.426], [-1.436, 4.395, -14.417], [0.0, 7.268, -14.376], [0.044, 1.457, -14.368], [-2.17, 2.181, -13.076], [-2.141, 6.538, -12.793], [-0.038, 3.096, -12.044], [0.1, 5.701, -11.945], [-2.87, 4.264, -11.812], [2.911, 4.463, -11.812], [2.167, 2.193, -10.284], [-0.22, 2.303, -9.231], [0.191, 6.413, -9.198], [0.001, 0.013, -7.764], [-0.001, 4.343, -7.614], [2.179, 4.358, -6.152], [-2.179, 4.358, -6.152], [2.179, 2.179, -4.608], [2.179, 6.537, -4.608], [0.0, 6.537, -3.064], [0.0, 2.179, -3.064], [0.0, 0.0, -1.532], [0.0, 4.358, -1.532], [2.179, 4.358, 0.0], [-2.179, 4.358, 0.0], [2.179, 2.179, 1.544], [2.179, 6.537, 1.544], [0.0, 6.537, 3.088], [0.0, 2.179, 3.088], [0.0, 0.0, 4.62], [0.0, 4.358, 4.62], [2.179, 4.358, 6.152], [-2.179, 4.358, 6.152], [2.142, 2.192, 7.69], [2.202, 6.527, 7.683], [0.027, 5.884, 9.113], [-0.061, 2.886, 9.186], [2.169, 2.177, 10.169], [-2.752, 4.354, 10.67], [2.164, 6.496, 10.465], [2.306, 4.315, 11.748], [0.273, 2.074, 12.027], [-0.227, 6.268, 12.008], [-2.122, 3.228, 12.819], [0.063, 8.582, 13.273], [0.078, 4.249, 13.536], [2.28, 3.675, 14.813], [-2.138, 5.042, 14.886], [0.719, 6.512, 15.08], [-0.612, 2.126, 15.098], [0.061, 8.663, 16.472], [0.093, 4.298, 16.357], [2.241, 5.012, 17.812], [-0.67, 6.478, 17.843], [0.808, 2.121, 17.853], [-2.1, 3.588, 17.81], [0.068, 4.303, 19.242], [0.069, 8.66, 19.283], [-2.115, 5.02, 20.639], [-0.67, 2.126, 20.678], [0.808, 6.466, 20.672], [2.253, 3.572, 20.646]]}}], "notes_on_the_results": {"notes": ["in cells 1, 2 and 3 the two interfaces together are rich in the semiconductor's anions, as the search could choose among a face's endings and add atoms; a real contact with fewer to draw on could have another barrier", "in all of its cells the two crystals have mixed, so the interface isn't abrupt: the barrier there is that of the mixed layer found, and not of the contact's own crystal and face, and the interface energy includes the heat of that reaction, as far as this thin cell and short search let it go", "the search could add or remove atoms at the chemical potentials given, as if from a reservoir, and the interface energy includes what that gained; had the two crystals been their only source, with pure elements left over or the alloy's proportions shifted, the same cells would give 0.16 J/m², or less if those elements reacted in turn", "along (001) this ordered alloy is a stack of pure planes, and the search tried only three of each face's four endings, so which parent compound's layer meets the contact, and a surplus of up to a plane, may come from that limit or from only a slight preference"]}, "run_times": ["structure search with the learned potential PET-MAD, 4 runs (64 to 200 atoms): 392 to 1,324 s each on 16 vCPUs (AMD EPYC, Intel Xeon).", "r²SCAN relaxation in our DFT code, 3 runs (184 to 200 atoms): 208 to 421 s each on 60 vCPUs (AMD EPYC, Intel Xeon).", "r²SCAN single point in our DFT code (197 atoms): 361 s on 60 vCPUs (AMD EPYC).", "r²SCAN single point in our DFT code, 2 runs (184 to 200 atoms): 231 to 277 s each on 60 vCPUs (Intel Xeon).", "r²SCAN relaxation in our DFT code (64 atoms): 51 s on 16 vCPUs (AMD EPYC).", "r²SCAN single point in our DFT code (64 atoms): 138 s on 16 vCPUs (Intel Xeon)."]}